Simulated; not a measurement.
{"formula": "SrHfO3", "space_group": "R-3", "property": "band gap under pressure", "method": {"name": "r²SCAN, from cells of slightly less and more volume with the shape and atoms relaxed, at 0 K", "program": "dft", "known_error": "In our tests of r²SCAN on nine mostly stiff crystals without moments, the gap's dE/d ln V was on average 1.0 eV from the measured one and its dE/dP 7 meV per GPa, though a soft crystal's error per GPa can be many times that."}, "notes": ["The slopes leave out spin–orbit coupling, which can change them.", "The remaining notes are on the crystal's structure and ground state.", "The gap in r²SCAN is typically 20 to 30% too narrow, by our tests."], "caution": "Some of these results are doubtful; see the notes after them.", "structure": {"cell": {"a": 5.648, "c": 16.065}, "sites": [["Sr", "6c", 0, 0, 0.134], ["Hf", "6c", 0, 0, 0.3456], ["O", "18f", 0.0153, 0.4059, 0.9264]], "relaxed_in": "r²SCAN", "starting_structure": "a calculated one from the Open Quantum Materials Database"}, "values": {"gap_slope_with_pressure_meV_per_GPa": null, "gap_slope_with_log_volume_eV": null, "least_direct_gap_slope_with_log_volume_eV": null, "hydrostatic_bulk_modulus_GPa": 123}, "ground_state": {"method": "r²SCAN", "program": "dft", "energy_above_hull_meV_per_atom": 86, "band_gap_eV": 5.22, "band_gap_with_spin_orbit_eV": 5.21, "magnetic_order": "none"}, "notes_on_the_results": {"notes": ["With 2% less and more volume (steps of 0.02 in ln V), and the shape and atoms relaxed, the pressure changes by +2.57 and −2.37 GPa, which is a bulk modulus of 123 GPa. Each 1% of volume changes a by 0.23% and c by 0.54%.", "The r²SCAN gap changes by +50 meV when squeezed and by −60 meV when stretched. Those make no single slope. The squeezed side alone gives a dE/d ln V of −2.49 eV and the stretched side −3.01, and neither counts as a result.", "The least direct gap changes by +62 meV when squeezed and by −71 meV when stretched. Those make no single slope. The squeezed side alone gives a dE/d ln V of −3.08 eV and the stretched side −3.55, and neither counts as a result.", "The remaining notes are on the crystal's structure and ground state.", "The crystal lies 86 meV per atom above another structure of this formula, one from the Materials Project in space group Pnma."]}, "run_times": {"this_property": ["r²SCAN relaxation in a fixed cell, 5 runs (10 atoms, 320 k-points): from 5 s (2 steps) to 18 s (3 steps) on 16 vCPUs, summing to 69 s.", "r²SCAN single point with band energies, 3 runs (10 atoms, 4×4×4 k-mesh, bands at 45 k-points): 16 to 17 s each on 4 vCPUs (Intel Xeon), summing to 49 s.", "Together these used 22 vCPU-minutes."]}}